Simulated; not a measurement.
{"material": "amorphous Ge₃₃Sb₂₆Te₃₀S₁₁", "nominal_atomic_percent": {"Ge": 33.0, "S": 11.0, "Sb": 26.0, "Te": 30.0}, "how_its_cells_were_made": "A learned potential (a NEP) cooled 6 melts of about 100 atoms (starting temperature 1200 K) at 0.7 K/ps, under 0.3 GPa, and another, PET-MAD, annealed them. VASP, in r²SCAN+rVV10 without spin, then relaxed each glass's atoms and volume at 0 K. The melts were cooled under a load, which was chosen to bring six trial glasses near their measured densities. So fast a quench leaves more disorder than a real glass has, and the composition may really crystallise or unmix.", "cell": "Number 1 of 6. One cell's values scatter about the glass's.", "atoms_in_the_cell": {"Ge": 33, "S": 11, "Sb": 26, "Te": 30}, "structure": {"method": "A learned potential's quench, last relaxed in r²SCAN+rVV10 by our DFT code.", "cubic_cell_side_angstrom": 14.497, "positions_angstrom": {"Ge": [[3.34, 8.37, 6.27], [2.36, 11.2, 8.41], [14.14, 8.79, 6.39], [5.49, 1.19, 8.0], [8.96, 0.01, 9.81], [10.26, 7.71, 6.14], [11.8, 6.45, 13.76], [5.29, 13.03, 7.41], [1.85, 10.24, 10.61], [8.8, 9.21, 12.92], [9.9, 6.29, 0.73], [2.92, 4.48, 6.57], [2.91, 4.36, 9.1], [9.64, 0.58, 13.49], [0.33, 6.11, 3.25], [0.99, 11.98, 13.8], [3.17, 6.04, 12.09], [11.22, 7.96, 3.86], [2.71, 0.06, 5.34], [13.7, 8.32, 3.98], [0.89, 3.91, 10.5], [7.38, 11.44, 12.93], [13.07, 2.51, 3.25], [11.37, 0.85, 10.13], [5.75, 7.07, 13.83], [13.47, 0.93, 13.43], [5.94, 3.62, 1.26], [13.05, 4.75, 2.14], [0.78, 4.49, 5.15], [3.97, 7.46, 3.14], [4.27, 10.1, 11.58], [6.05, 14.27, 1.03], [8.78, 8.4, 0.75]], "S": [[3.5, 6.41, 9.9], [0.96, 14.3, 13.6], [10.59, 2.73, 11.25], [1.34, 4.81, 12.54], [4.85, 5.02, 13.13], [6.44, 10.38, 0.31], [1.42, 7.58, 7.14], [13.41, 4.73, 9.92], [0.45, 11.82, 11.48], [4.37, 13.03, 5.27], [0.46, 2.32, 4.5]], "Sb": [[2.26, 1.85, 0.81], [12.87, 3.96, 14.05], [6.56, 7.74, 2.14], [0.39, 11.4, 6.58], [8.34, 3.51, 10.45], [12.22, 7.86, 8.03], [12.89, 9.84, 11.66], [10.08, 14.29, 3.45], [10.08, 9.95, 2.5], [11.29, 13.88, 7.06], [9.25, 5.16, 6.25], [0.08, 10.41, 2.45], [14.26, 12.86, 4.02], [7.96, 8.8, 6.99], [12.28, 10.52, 0.71], [11.59, 12.17, 4.76], [13.54, 13.06, 8.56], [4.69, 11.91, 1.29], [4.69, 6.21, 5.48], [9.27, 11.81, 7.08], [10.64, 5.43, 3.08], [12.5, 3.12, 8.25], [0.32, 1.29, 7.91], [6.88, 6.1, 7.58], [2.33, 6.08, 1.48], [10.39, 2.64, 0.64]], "Te": [[3.45, 3.77, 2.64], [8.53, 13.08, 0.4], [3.18, 13.55, 9.06], [7.92, 13.62, 5.27], [12.96, 0.34, 1.74], [3.65, 12.3, 13.13], [7.04, 7.73, 11.63], [2.83, 9.68, 4.08], [4.4, 2.37, 5.85], [7.85, 12.22, 9.51], [6.87, 1.52, 2.74], [11.0, 2.11, 4.82], [8.56, 4.43, 13.92], [4.59, 9.95, 7.95], [8.21, 1.92, 7.99], [0.67, 1.35, 10.72], [4.67, 1.39, 13.85], [7.12, 5.24, 3.31], [2.76, 14.21, 2.53], [10.82, 7.77, 11.68], [4.71, 2.72, 10.04], [7.01, 9.53, 4.46], [11.54, 13.64, 12.33], [13.63, 8.06, 0.19], [12.93, 5.06, 6.19], [3.28, 8.34, 13.4], [11.53, 10.41, 9.17], [9.59, 5.75, 9.02], [0.28, 8.14, 10.52], [7.54, 0.78, 11.92]]}}, "density": {"method": "The volume that VASP's r²SCAN+rVV10 gave after the learned potential's quench.", "known_error": "It was about 4% under the measured density in 32 chalcogenide glasses and films.", "g_per_cm3": 5.31}, "thermal_conductivity": {"method": "Calculated by the harmonic theory of Allen and Feldman, in r²SCAN+rVV10 without spin, by our plane-wave PAW DFT code. That relaxed the cell's atoms again at its volume, to 0.003 eV/Å, and found its force constants by perturbation theory, at 300 eV and Γ. They were interpolated to 4×4×4 wavevectors. The long-ranged forces of the Born charges are left out in this cell, where the filled and empty levels at that k-point, which may be a defect's, lie within 0.5 eV, and the levels there are smeared by 0.05 eV. A mode's diffusivity sums its couplings to the others by the heat flux, and we gave that sum's delta function a Gaussian's standard deviation of 0.37 meV, which is four spacings of the lower half of the modes. The modes have Bose–Einstein statistics, and the structure is frozen at every temperature. Anharmonicity, the long free paths of sound waves, any electrons' heat and a film's interfaces are left out.", "known_error": "It usually reads low, and it failed its check on changes. For about 35 chalcogenide glasses and films at room temperature, it gave a median of about 0.75 of the measured value, and 0.6 to 1.15 for eight in ten. Most bulk selenides read about 0.7, as did Ge₂Sb₂Te₅, the best-measured film, while one laboratory's films and two Te-rich glasses mostly read high. It followed the changes among bulk Ge–Ga–Se glasses, but among like tellurides it did worse than assuming none. Other temperatures are unchecked, and many such glasses soften or crystallise below 600 K.", "at_300_k_w_per_m_k": 0.147, "along_x_y_and_z_at_300_k_w_per_m_k": [0.146, 0.144, 0.151], "by_temperature_w_per_m_k": {"100 K": 0.137, "150 K": 0.143, "200 K": 0.145, "250 K": 0.146, "300 K": 0.147, "400 K": 0.148, "500 K": 0.148, "600 K": 0.148}}, "run_times": ["r²SCAN+rVV10 relaxation, perturbation theory and Allen–Feldman sums in our DFT code (100 atoms): 972 s on 16 vCPUs (AMD EPYC)."]}